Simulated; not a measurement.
{"material": "amorphous SiO₂/largely crystalline HfO₂ with an oxide layer of 75% Be and 25% Ge", "family": "dipole layers between amorphous silica and largely crystalline hafnia", "design": {"dopant": "Be", "codopant": "Ge", "share": 25}, "added_cations_1e14_per_cm2": {"Be": 5.44, "Ge": 1.81}, "method": "Learned potentials made this structure. NEP89 quenched the two films, and PET-MAD relaxed them, and then, with every mass set to 25 u, melted the middle of the stack at 5000 K, held it at 3200 K for 4.5 ps, cooled it to 1400 K in 9 ps and then to 100 K, and relaxed it. r²SCAN at 500 eV (PAW, Γ point, dipole correction) then relaxed it for up to 12 steps, towards 0.12 eV/Å. Atoms tagged 0 stayed where the potentials put them, and those tagged 2 moved as one body. The undoped stacks' and crystalline oxides' values were calculated beforehand in the DFT code, with the same PAW files. A threshold shift is the vacuum step of a blank, which is the same stack with a layer of HfO₂, less this stack's.", "check_against_measurements": "This method missed its check: for six elements, differences between mean shifts were 0.32 V off, where 0.25 was allowed and predicting no change gives 0.44. That supports a large change's direction, and not its size. The other quantities are unchecked. No measured shift was compared for Be. No measured shift was compared for Ge.", "limits": "There is no silicon channel, gate metal or fixed charge, and the layer was put at the interface by hand. The potentials have no explicit long-range electrostatics. PET-MAD's energies favour large dipoles more than r²SCAN's do, so it probably exaggerates differences between layers. The slab's free faces can set its gap. The melt's height is fixed by an assumed volume for each oxide, which the added thickness mostly repeats.", "note": "This is one small glass. Its step scatters from glass to glass by 0.6 to 1.2 V, depending on the layer, so only the mean of many is a prediction. A state's shares are as the DFT code divides it among the atoms, and another division would give other shares.", "zero_of_the_shifts": "The blank only adds HfO₂ to HfO₂, which should shift nothing, yet its vacuum step lies 0.26 ± 0.05 V from that of the stack with no layer, for an unknown cause. So the zero of these shifts is unsure by about that much, and those from the blank were mostly more negative than the measured ones.", "threshold_shift_of_all_cells_V": {"mean": 0.095, "standard_error": 0.079, "cells": 124, "mean_from_the_stack_with_no_layer": 0.355}, "r2SCAN": {"vacuum_step_hafnia_less_silica_eV": -1.158, "slab_gap_eV": 4.148, "highest_filled_state_shares": {"O": 0.96, "Si": 0.01, "Hf": 0.03, "Be": 0.0, "Ge": 0.0}, "lowest_empty_state_shares": {"O": 0.41, "Si": 0.0, "Hf": 0.58, "Be": 0.0, "Ge": 0.01}, "threshold_shift_V": 0.208, "largest_force_left_eV_per_angstrom": 0.054, "dopants": {"Be": {"effective_coordination_number": 2.92, "oxygen_bond_angstrom": 1.542, "share_of_its_oxygens_on_Si": 1.0, "share_of_its_oxygens_on_Hf": 0.25}, "Ge": {"effective_coordination_number": 3.93, "oxygen_bond_angstrom": 1.745, "share_of_its_oxygens_on_Si": 0.38, "share_of_its_oxygens_on_Hf": 0.62}}, "Si_O_Si_bridges": 37, "oxygens_on_one_Si": 24, "O_O_bonds": 0}, "structure_from_the_learned_potentials": {"cell_angstrom": [10.5, 10.5, 28.0], "elements": "O O O O Si O O Si O O O Si O O Si O O Si O O O O O O O O O O Si O Si O Si O O Si O Si O O O O Si O Si O O Si O O Si Si Si O O Si O O O O O Si Si O Si Si O Si Si Si O O O O O O O O O O Hf Hf Hf Hf Hf O Hf O O Hf Hf O O O O O O O O Hf O O O Hf Hf O Hf O O Hf Hf O Hf O O Hf O O O O O O Hf O O Hf Hf Hf O O Hf Hf Hf O Hf O O O O O O O O O Be O O Be O Be Ge O Be O O O Be O Be O Ge O", "tags": "010000101011000010001100101101100111011101101010101010001111111000110110212121212221211122121222221122121221111222212111122112112111222211111221111111111111111111", "positions_angstrom": [[1.927, 1.31, 7.715], [8.361, 9.726, 10.002], [3.949, 4.829, 5.944], [0.362, 1.265, 5.594], [1.901, 1.433, 6.082], [4.692, 8.739, 5.46], [8.717, 5.109, 12.008], [2.369, 4.428, 6.074], [2.6, 0.05, 14.088], [0.579, 6.617, 7.518], [2.642, 3.942, 10.519], [4.418, 4.867, 15.638], [9.398, 4.539, 7.295], [5.057, 4.369, 8.145], [8.849, 8.543, 6.14], [2.846, 0.21, 5.568], [0.574, 9.41, 12.114], [0.757, 1.27, 8.832], [10.086, 7.746, 5.418], [2.122, 8.178, 5.939], [8.826, 0.365, 12.538], [6.076, 6.808, 12.24], [7.41, 8.107, 5.507], [7.438, 3.297, 8.52], [5.166, 2.767, 10.075], [5.612, 6.641, 6.754], [4.888, 8.101, 9.85], [2.401, 8.461, 10.501], [5.364, 5.053, 6.714], [0.481, 3.782, 12.033], [4.39, 7.635, 15.314], [6.166, 9.104, 7.578], [8.04, 3.655, 7.043], [6.882, 1.569, 15.713], [0.254, 5.013, 9.645], [8.898, 8.294, 9.358], [9.86, 1.13, 8.027], [1.482, 0.694, 15.088], [4.02, 1.129, 11.654], [0.592, 2.499, 9.8], [2.357, 2.89, 5.52], [8.006, 7.146, 10.169], [4.851, 5.731, 12.588], [6.804, 4.389, 6.233], [1.061, 3.855, 10.536], [1.598, 4.3, 7.53], [4.356, 8.959, 12.308], [5.981, 8.136, 6.27], [6.72, 0.973, 11.238], [1.528, 5.65, 5.319], [5.273, 1.208, 10.59], [9.491, 1.085, 6.44], [6.136, 3.898, 9.272], [8.904, 10.156, 5.988], [3.611, 9.394, 7.766], [0.962, 7.053, 6.001], [2.671, 4.903, 15.329], [10.418, 8.121, 9.848], [0.05, 5.435, 13.947], [1.032, 10.48, 9.731], [6.671, 4.993, 10.25], [7.794, 10.275, 11.449], [3.778, 7.97, 11.086], [8.875, 8.168, 7.714], [4.966, 9.235, 8.657], [0.256, 5.11, 8.033], [3.65, 6.529, 11.769], [9.771, 4.382, 12.962], [3.306, 9.262, 6.166], [0.935, 9.135, 10.594], [5.106, 0.17, 9.391], [8.444, 2.309, 6.22], [2.608, 6.652, 22.619], [1.187, 0.003, 16.587], [2.604, 1.402, 22.622], [5.709, 8.244, 14.491], [6.106, 9.092, 22.677], [9.142, 3.144, 13.856], [4.353, 1.442, 20.667], [5.383, 0.365, 13.975], [9.607, 5.28, 21.147], [4.357, 2.695, 22.251], [0.858, 7.944, 22.249], [1.244, 6.472, 15.058], [7.855, 7.945, 22.249], [2.889, 7.627, 14.74], [8.696, 1.482, 14.807], [7.802, 6.711, 17.178], [7.856, 1.444, 20.666], [0.857, 2.694, 22.25], [0.897, 1.104, 18.392], [2.607, 9.092, 22.681], [6.197, 4.454, 15.899], [0.858, 4.166, 20.861], [0.852, 1.443, 20.665], [2.607, 3.843, 22.679], [9.605, 6.649, 22.619], [7.854, 6.694, 20.664], [2.872, 7.961, 18.375], [5.311, 2.567, 16.711], [6.105, 6.651, 22.619], [9.607, 3.84, 22.672], [7.687, 9.559, 17.493], [2.609, 0.03, 21.152], [1.056, 7.089, 18.654], [6.106, 1.402, 22.622], [6.106, 5.281, 21.148], [4.534, 8.924, 16.39], [9.842, 5.414, 19.025], [7.594, 7.83, 18.682], [6.162, 10.063, 15.593], [7.856, 9.417, 20.861], [6.106, 0.031, 21.152], [9.607, 9.089, 22.672], [6.107, 3.842, 22.676], [7.779, 1.01, 18.433], [4.354, 6.692, 20.662], [4.556, 6.434, 16.447], [5.595, 8.002, 18.675], [0.956, 3.021, 18.096], [6.88, 2.786, 18.089], [4.356, 4.165, 20.862], [4.356, 7.943, 22.249], [6.181, 5.444, 19.002], [4.243, 3.187, 15.082], [7.857, 2.695, 22.25], [9.641, 9.416, 16.446], [7.383, 4.777, 17.406], [4.356, 9.415, 20.862], [1.698, 2.25, 15.288], [4.297, 6.186, 18.508], [4.297, 9.623, 18.324], [9.608, 0.03, 21.15], [0.86, 9.417, 20.863], [2.607, 5.28, 21.149], [7.856, 4.167, 20.86], [6.086, 0.093, 19.101], [4.793, 4.22, 12.169], [2.493, 5.531, 19.093], [4.267, 4.252, 17.361], [9.642, 0.384, 19.073], [9.607, 1.398, 22.622], [0.856, 6.691, 20.665], [9.928, 8.273, 18.224], [6.97, 7.583, 11.229], [4.749, 5.843, 14.214], [0.03, 0.387, 14.363], [5.897, 8.274, 12.956], [0.824, 5.855, 16.999], [3.985, 3.657, 11.043], [0.001, 4.418, 17.718], [0.077, 8.054, 15.446], [2.68, 3.361, 15.124], [9.113, 3.99, 16.792], [7.02, 8.942, 12.016], [2.593, 0.165, 18.988], [10.204, 10.284, 12.927], [4.79, 0.688, 17.006], [7.98, 5.527, 10.797], [9.307, 1.126, 16.74], [3.981, 0.07, 13.056], [8.138, 9.888, 15.036]]}, "structure_after_r2SCAN": {"cell_angstrom": [10.5, 10.5, 28.0], "elements": "O O O O Si O O Si O O O Si O O Si O O Si O O O O O O O O O O Si O Si O Si O O Si O Si O O O O Si O Si O O Si O O Si Si Si O O Si O O O O O Si Si O Si Si O Si Si Si O O O O O O O O O O Hf Hf Hf Hf Hf O Hf O O Hf Hf O O O O O O O O Hf O O O Hf Hf O Hf O O Hf Hf O Hf O O Hf O O O O O O Hf O O Hf Hf Hf O O Hf Hf Hf O Hf O O O O O O O O O Be O O Be O Be Ge O Be O O O Be O Be O Ge O", "tags": "010000101011000010001100101101100111011101101010101010001111111000110110212121212221211122121222221122121221111222212111122112112111222211111221111111111111111111", "positions_angstrom": [[1.927, 1.31, 7.715], [8.413, 9.802, 9.962], [3.949, 4.829, 5.944], [0.362, 1.265, 5.594], [1.901, 1.433, 6.082], [4.692, 8.739, 5.46], [8.819, 5.324, 11.935], [2.369, 4.428, 6.074], [2.637, 0.212, 14.01], [0.579, 6.617, 7.518], [2.684, 3.959, 10.461], [4.536, 5.131, 15.574], [9.398, 4.539, 7.295], [5.057, 4.369, 8.145], [8.849, 8.543, 6.14], [2.846, 0.21, 5.568], [0.522, 9.419, 12.131], [0.757, 1.27, 8.832], [10.086, 7.746, 5.418], [2.122, 8.178, 5.939], [8.9, 0.542, 12.44], [6.131, 6.917, 12.184], [7.41, 8.107, 5.507], [7.438, 3.297, 8.52], [5.195, 2.81, 10.049], [5.612, 6.641, 6.754], [4.868, 8.11, 9.826], [2.407, 8.517, 10.556], [5.364, 5.053, 6.714], [0.55, 3.899, 12.008], [4.491, 7.968, 15.292], [6.166, 9.104, 7.578], [8.04, 3.655, 7.043], [6.935, 1.858, 15.398], [0.273, 5.034, 9.635], [8.93, 8.354, 9.34], [9.86, 1.13, 8.027], [1.562, 0.972, 14.974], [4.02, 1.196, 11.568], [0.604, 2.521, 9.789], [2.357, 2.89, 5.52], [8.029, 7.224, 10.139], [4.929, 5.811, 12.534], [6.804, 4.389, 6.233], [1.103, 3.882, 10.503], [1.598, 4.3, 7.53], [4.428, 9.054, 12.257], [5.981, 8.136, 6.27], [6.738, 1.033, 11.182], [1.528, 5.65, 5.319], [5.291, 1.25, 10.533], [9.491, 1.085, 6.44], [6.158, 3.935, 9.262], [8.904, 10.156, 5.988], [3.611, 9.394, 7.766], [0.962, 7.053, 6.001], [2.779, 5.173, 15.269], [10.447, 8.162, 9.824], [0.178, 5.714, 13.824], [1.044, 10.516, 9.768], [6.724, 5.044, 10.205], [7.856, 10.382, 11.4], [3.803, 8.028, 11.085], [8.875, 8.168, 7.714], [4.966, 9.235, 8.657], [0.256, 5.11, 8.033], [3.684, 6.594, 11.773], [9.883, 4.624, 12.894], [3.306, 9.262, 6.166], [0.934, 9.166, 10.62], [5.128, 0.184, 9.362], [8.444, 2.309, 6.22], [2.884, 7.016, 22.526], [1.294, 0.37, 16.512], [2.88, 1.767, 22.529], [5.823, 8.444, 14.438], [6.381, 9.456, 22.585], [9.232, 3.436, 13.818], [4.629, 1.806, 20.575], [5.431, 0.512, 13.858], [9.882, 5.645, 21.055], [4.632, 3.06, 22.159], [1.133, 8.308, 22.157], [1.374, 6.761, 14.934], [8.13, 8.309, 22.156], [3.035, 7.905, 14.64], [8.777, 1.734, 14.644], [8.039, 7.011, 17.044], [8.131, 1.809, 20.574], [1.132, 3.058, 22.158], [1.187, 1.464, 18.348], [2.882, 9.457, 22.588], [6.376, 4.731, 15.784], [1.133, 4.53, 20.769], [1.128, 1.808, 20.573], [2.882, 4.208, 22.586], [9.88, 7.013, 22.527], [8.129, 7.058, 20.572], [3.116, 8.3, 18.324], [5.519, 2.85, 16.578], [6.38, 7.015, 22.527], [9.882, 4.204, 22.58], [7.912, 9.852, 17.436], [2.884, 0.395, 21.06], [1.301, 7.441, 18.563], [6.381, 1.766, 22.529], [6.382, 5.645, 21.056], [4.651, 9.25, 16.32], [10.13, 5.76, 18.948], [7.854, 8.099, 18.571], [6.311, 10.327, 15.473], [8.131, 9.782, 20.769], [6.382, 0.395, 21.059], [9.882, 9.453, 22.58], [6.382, 4.207, 22.584], [8.03, 1.307, 18.331], [4.63, 7.056, 20.57], [4.688, 6.728, 16.353], [5.844, 8.314, 18.548], [1.194, 3.361, 17.952], [7.124, 3.061, 17.904], [4.631, 4.53, 20.77], [4.631, 8.307, 22.157], [6.461, 5.784, 18.895], [4.345, 3.444, 15.042], [8.132, 3.06, 22.158], [9.8, 9.725, 16.35], [7.58, 5.077, 17.256], [4.632, 9.78, 20.77], [1.799, 2.53, 15.052], [4.546, 6.504, 18.421], [4.566, 9.94, 18.277], [9.883, 0.395, 21.057], [1.136, 9.781, 20.77], [2.882, 5.644, 21.057], [8.131, 4.531, 20.768], [6.338, 0.424, 19.028], [4.849, 4.304, 12.098], [2.739, 5.87, 19.0], [4.484, 4.554, 17.292], [9.926, 0.742, 18.953], [9.882, 1.763, 22.53], [1.131, 7.056, 20.572], [10.136, 8.584, 18.153], [7.118, 7.67, 11.286], [4.872, 5.958, 14.13], [0.111, 0.601, 14.283], [5.945, 8.397, 12.902], [1.045, 6.22, 16.901], [4.019, 3.7, 11.016], [0.246, 4.776, 17.616], [0.254, 8.352, 15.37], [2.794, 3.642, 15.007], [9.352, 4.354, 16.708], [7.129, 9.045, 12.017], [2.871, 0.523, 18.899], [10.234, 10.403, 12.905], [5.076, 0.964, 16.939], [8.016, 5.624, 10.731], [9.329, 1.432, 16.578], [4.016, 0.169, 12.988], [8.261, 10.104, 14.943]]}, "run_times": ["melt and quench of 2 cells with the learned potential PET-MAD, 64 runs (162 atoms): 2,275 to 5,627 s each on 4 vCPUs (AMD EPYC, Intel Xeon).", "r²SCAN relaxation, 128 runs (162 atoms): 109 to 960 s each on 16 vCPUs (AMD EPYC, Intel Xeon).", "HSE06 single point, 4 runs (162 atoms): 334 to 816 s each on 16 vCPUs (AMD EPYC, Intel Xeon)."]}